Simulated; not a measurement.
{"formula": "Fr3Ag2F6", "space_group": "I4/mmm", "property": "relaxed structure and formation energy", "method": {"name": "r²SCAN", "program": "dft", "known_error": "On oxides and halides in our tests, it missed measured formation enthalpies by 0.07 eV per atom and volumes by 1% on average."}, "notes": ["The values with spin–orbit coupling rest on a further run, with no atom moved and the spins started along c. All the others leave it out.", "The hull is built from a list of measured and predicted phases of these elements, in the same method. Most of those were relaxed by a learned potential and then loosely by DFT, which in a few left the potential's cell as it was.", "The states at the Fermi level are averaged over about 0.1 eV.", "A label such as Fr1 counts that element's sites, in the structure's order.", "The formation energy is relative to bcc Fr (a calculated form, as the solid has never been made), fcc Ag and F₂ molecules.", "Our list of phases has no other structure of this formula, so none was compared.", "Nearly all the compounds of Fr from which the hull is built are copies of like elements' compounds, so a missing competing phase is likelier than usual.", "Francium has no stable isotope, so this crystal is radioactive.", "Without a U, r²SCAN can turn an insulating oxide or halide with moments into a metal.", "r²SCAN can give a metal moments that are too large, or that the real one lacks, and can choose the wrong order."], "caution": "Some of these results are doubtful; see the notes after them.", "values": {"formation_energy_eV_per_atom": -2.15, "energy_above_hull_meV_per_atom": 23, "band_gap_eV": 0.0, "states_at_fermi_level_per_eV_per_atom": 0.12, "unenhanced_sommerfeld_coefficient_mJ_per_K2_per_mol_of_atoms": 0.28, "density_g_per_cm3": 6.85, "volume_Å3_per_atom": 22.01, "magnetic_order": "antiferromagnetic", "kind_of_order_is_decided_in_this_method": false, "net_moment_μB_per_formula_unit": 0.0, "formation_energy_with_spin_orbit_eV_per_atom": -2.153, "band_gap_with_spin_orbit_eV": 0.0, "states_at_fermi_level_with_spin_orbit_per_eV_per_atom": 0.12, "dimensions_of_bonding": 3, "is_polar": false, "nearest_neighbours_Å": {"Ag–F": 2.22, "Fr–F": 3.05}, "neighbours": {"Fr1": "8 F at 3.09 Å [distorted FrF₈ cube]", "Fr2": "9 F (1 at 3.05, 4 at 3.12 and 4 at 3.31 Å)", "Ag": "5 F (4 at 2.22 and 1 at 2.35 Å) [AgF₅ square pyramid]", "F1": "1 Ag at 2.35 Å and 5 Fr (1 at 3.05 and 4 at 3.12 Å)", "F2": "2 Ag at 2.22 Å (167° apart) and 4 Fr (2 at 3.09 and 2 at 3.31 Å)"}, "shortest_distances_of_other_pairs_Å": {"Fr–Ag": 3.83}, "lowest_mixture_of_other_formulas": [{"formula": "Fr2AgF4", "space_group": "Cmce", "share_of_atoms": 0.849, "formation_energy_eV_per_atom": -2.274, "structure_is_by_analogy": true}, {"formula": "Ag2F", "space_group": "P-3m1", "share_of_atoms": 0.091, "formation_energy_eV_per_atom": -0.847, "structure_is_from": "the Materials Project"}, {"formula": "FrF", "space_group": "Fm-3m", "share_of_atoms": 0.061, "formation_energy_eV_per_atom": -2.761, "structure_is_by_analogy": true}], "energy_above_that_mixture_meV_per_atom": 23}, "structure": {"cell": {"a": 4.41, "c": 24.899}, "sites": [["Fr", "2a", 0, 0, 0], ["Fr", "4e", 0, 0, 0.1861], ["Ag", "4e", 0, 0, 0.4032], ["F", "4e", 0, 0, 0.3087], ["F", "8g", 0, 0.5, 0.0869]], "relaxed_in": "r²SCAN", "before_relaxation": {"source": "a guess, made by putting other elements into another crystal's structure, with its cell estimated from like compounds, by learned potentials and a fit to DFT's volumes", "space_group": "I4/mmm", "cell": {"a": 4.475, "c": 24.794}, "sites": [["Fr", "2a", 0, 0, 0], ["Fr", "4e", 0, 0, 0.1862], ["Ag", "4e", 0, 0, 0.4043], ["F", "4e", 0, 0, 0.3076], ["F", "8g", 0, 0.5, 0.0854]]}}, "notes_on_the_results": {"notes": ["DFT reaches this structure both by itself and after a learned potential has taken the relaxation's first steps. No distortion of lower symmetry was looked for, except any that an order of spins or orbitals brings, so the crystal may be unstable against one.", "Through its 5 F, Ag shares corners with 4 Ag (Ag–F–Ag 167°). That count leaves out Fr.", "The relaxed crystal is itself among the listed phases, one built by analogy with a form of Cs₃Ag₂F₆.", "The magnetic order is undecided, since the lowest states are too close to rank with confidence.", "Its electrons could fill whole bands, but these overlap the next by at least 1.29 eV."]}, "run_times": {"relaxation_and_ground_state": ["The learned potential PET-MAD, first guess at the structure, which DFT may not use (11 atoms): 16 s on 4 vCPUs (AMD EPYC).", "r²SCAN single point, 9 runs (11 atoms): from 23 s (128 k-points, light settings) to 96 s (128 k-points, spin-polarised, light settings) on 4 vCPUs (Intel Xeon), summing to 8.9 min.", "r²SCAN single point, 15 runs (spin-polarised): from 20 s (22 atoms, 100 k-points, light settings) to 89 s (22 atoms, 196 k-points) on 16 vCPUs, summing to 12 min.", "r²SCAN relaxation, 3 runs (11 atoms, spin-polarised): from 43 s (144 k-points, 2 steps) to 3.1 min (243 k-points, 7 steps) on 16 vCPUs (Intel Xeon), summing to 5.5 min.", "r²SCAN relaxation (11 atoms, 72 k-points, 5 steps): 86 s on 4 vCPUs (Intel Xeon).", "r²SCAN single point with band energies (22 atoms, 196 k-points, bands at 138 k-points, spin-polarised): 86 s on 16 vCPUs (AMD EPYC).", "r²SCAN single point with density of states (22 atoms, 48 k-points, 384-point k-mesh for the density of states, spin-polarised): 87 s on 16 vCPUs (Intel Xeon).", "r²SCAN+SOC single point with density of states (22 atoms, 48 k-points, 384-point k-mesh for the density of states): 30 min on 16 vCPUs (Intel Xeon).", "Together these used 14 vCPU-hours."]}}